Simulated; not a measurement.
{"formula": "C14H10MnN6O4", "space_group": "Cc", "property": "magnetic ordering temperature, exchange couplings and magnons", "method": {"name": "r²SCAN+rVV10 fit to collinear orders' energies, with a classical Monte Carlo", "program": "The DFT code and UppASD 6.0.2", "known_error": "On insulators in our tests, it came within a quarter of the measured ordering temperature for 8 of 17, and was mostly too high."}, "notes": ["These values belong to the calculated collinear order, which may well not be the real one, and another order would have others.", "The couplings are from the energies of collinear orders, with the relaxed crystal held. 10 runs were made, in cells of up to 140 atoms. The k-meshes have 6 to 12 points.", "The magnons are from linear spin-wave theory without anisotropy.", "The Curie–Weiss temperature is much rougher than an ordering temperature, and can have the wrong sign where couplings compete.", "A coupling's neighbours are the number of such pairs that an atom of its first site has, on average.", "With the same couplings, quantum spins S would have mean-field and Curie–Weiss temperatures (S + 1)/S times as large as these classical ones.", "For Cr, Mn, Fe and Ni, r²SCAN's couplings are about 1.2 to 2.2 times too strong (judging by Alaei et al., arXiv:2504.15764). Classical spins order too low, which partly hides that in the temperature.", "The remaining notes are on the crystal's structure and ground state.", "Without a U, the gap in r²SCAN+rVV10 of a compound with moments on an open d shell can be several times too narrow.", "r²SCAN+rVV10 can choose the wrong magnetic order, or give one to a crystal that really has none."], "caution": "Some of these results are doubtful; see the notes after them.", "values": {"neel_temperature_K": null, "mean_field_temperature_K": 29, "curie_weiss_temperature_K": -29, "model_keeps_the_order": true, "magnon_bandwidth_meV": 3.0, "fastest_magnon_speed_km_per_s": 2.1, "slowest_magnon_speed_km_per_s": 0.22, "mean_spins_with_what_they_induce_μB": {"Mn": 5.0}, "chief_couplings": [{"pair": "Mn–Mn", "distance_Å": 5.66, "neighbours": 2, "spins": "opposed", "J_meV": -3.76}, {"pair": "Mn–Mn", "distance_Å": 7.82, "neighbours": 2, "spins": "opposed", "J_meV": -0.02}, {"pair": "Mn–Mn", "distance_Å": 9.31, "neighbours": 2, "spins": "parallel", "J_meV": -0.01}]}, "structure": {"cell": {"a": 14.451, "b": 12.419, "c": 9.311, "beta": 108.78}, "sites": [["Mn", "4a", -0.0004, 0.1297, -0.0024], ["C", "4a", 0, 0.4025, 0.8093], ["C", "4a", 0.0109, 0.503, 0.7539], ["C", "4a", 0.0519, 0.0188, 0.2933], ["C", "4a", 0.0824, 0.3593, 0.918], ["C", "4a", 0.1002, 0.4401, 0.3053], ["C", "4a", 0.1713, 0.4159, 0.9682], ["C", "4a", 0.1821, 0.4819, 0.4127], ["C", "4a", 0.2342, 0.1223, 0.7016], ["C", "4a", 0.2759, 0.1731, 0.6034], ["C", "4a", 0.2812, 0.1377, 0.8548], ["C", "4a", 0.3616, 0.2351, 0.657], ["C", "4a", 0.3663, 0.2013, 0.9092], ["C", "4a", 0.4082, 0.2505, 0.8124], ["C", "4a", 0.4587, 0.4609, 0.1918], ["O", "4a", 0.0837, 0.0955, 0.2334], ["O", "4a", 0.0889, 0.0133, 0.9263], ["O", "4a", 0.4243, 0.3883, 0.2553], ["O", "4a", 0.4243, 0.49, 0.0571], ["N", "4a", 0.0964, 0.2633, 0.9948], ["N", "4a", 0.1862, 0.2587, 0.0868], ["N", "4a", 0.2317, 0.349, 0.0726], ["N", "4a", 0.2532, 0.1765, 0.4496], ["N", "4a", 0.3184, 0.2342, 0.4097], ["N", "4a", 0.3842, 0.2697, 0.5324], ["H", "4a", 0.1043, 0.3608, 0.259], ["H", "4a", 0.17, 0.0724, 0.6583], ["H", "4a", 0.1938, 0.1446, 0.3658], ["H", "4a", 0.251, 0.4393, 0.4507], ["H", "4a", 0.2513, 0.1005, 0.9357], ["H", "4a", 0.3038, 0.3597, 0.1394], ["H", "4a", 0.4001, 0.2113, 0.0304], ["H", "4a", 0.4313, 0.1409, 0.2727], ["H", "4a", 0.4493, 0.0399, 0.6689], ["H", "4a", 0.4745, 0.2975, 0.8548]], "relaxed_in": "r²SCAN+rVV10", "starting_structure": "a measured one from the Crystallography Open Database"}, "ground_state": {"method": "r²SCAN+rVV10", "program": "dft", "energy_above_hull_meV_per_atom": 244, "magnetic_order": "antiferromagnetic"}, "notes_on_the_results": {"notes": ["They are fitted to E = −Σ J e·e over pairs of unit vectors, so a positive J favours parallel spins. There are 3 couplings, out to 9.3 Å, which take in those of longer bonds. The fit misses the energies by 0.01 meV per spin, where those energies span 7.6 meV per spin.", "All of one atom's couplings add up to: Mn +7.56 meV. In such a sum each counts as positive where it favours this order. In the model, parallel spins lie 7.6 meV per spin above this order, with the structure held.", "In the model this order is stable against every small turn, so no spiral, canting or other order lies lower.", "In a classical Monte Carlo (UppASD) it orders at 3.3 K, against 29 K in mean field. Its couplings of over a twentieth of the strongest join the spins only into chains. The Monte Carlo's figure then rests on what little holds the order together, and on the shape of the sample that was simulated, so it isn't given as a value. Whether and where the real crystal orders would also depend on quantum fluctuations and on the anisotropy, which is left out."]}, "run_times": {"this_property": ["r²SCAN+rVV10 single point, 10 runs (spin-polarised): from 23 s (70 atoms, 12 k-points) to 44 s (140 atoms, 9 k-points) on 16 vCPUs (AMD EPYC), summing to 5.7 min.", "UppASD, classical Heisenberg Monte Carlo temperature scan with the model's ground state and spin waves (2 spins and 6 couplings per cell, supercells of some thousands of spins): 19 s on 16 vCPUs (AMD EPYC).", "Together these used 96 vCPU-minutes."]}}